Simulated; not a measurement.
{"material": "amorphous Al₆₂Si₂₁B₁₇ oxynitride with 47% N", "family": "silicate glasses and oxynitrides", "design": {"base": "Al", "second": "Si", "second_percent": 21, "third": "B", "third_percent": 17, "fourth": null, "fourth_percent": 0, "nitrogen": 47}, "nominal_atomic_percent": {"Al": 26.96, "B": 7.39, "N": 26.56, "O": 29.95, "Si": 9.13}, "method": "The learned potential PET-MAD-S 1.6 cooled 6 melts of about 100 atoms (starting temperature 3900 to 4200 K) at 110 to 120 K/ps, with its pressure corrected to DFT's, to 45% of their starting temperature, and then to 300 K in a few ps. r²SCAN+rVV10 then relaxed each glass's atoms and volume at 0 K. Springs kept the hot anions from pairing. So fast a quench leaves more disorder than a real glass has, and the composition may really crystallise or unmix. VASP then calculated the cells in r²SCAN+rVV10 at one k-point, without spin. A learned potential proposes how the ions follow a strain or a field, and directions in which it slides are pinned. That can leave one cell's modulus a fifth too high. The moduli are Voigt's averages, an upper bound. Neighbours are counted within 1.32 times the cation's usual distance to its three nearest anions, and their means are over the cations. The mean bond length averages each kind of bond's median. The formation energy is from the elements' crystals and molecules, with no correction. The electrons' responses are plain r²SCAN's. The spectrum is of independent electrons on a finer mesh, with the empty bands raised by HSE06's shift. Tauc's line is fitted where α is 30,000 to 200,000 per cm, and no gap is given where it ends well below the cells' lowest transitions. The index is at 633 nm, from ε∞ in a finite field, with that spectrum's dispersion.", "check_against_measurements": {"summary": "Against measurements on dense films and bulk glasses of oxides and oxynitrides, this method's mean error, and its root-mean-square error in a change, were: density 1% low and 5% (45 cases); Young's modulus 18% low and 21% (29 cases); index 1% high and 3% (34 cases); dielectric constant κ 3% low and 37% (76 cases); Tauc gap 13% low and 23% (31 cases, and 1 with no value). Over amorphous materials of all sorts, they were 1% high and 2% for 50 bond lengths, and 1% high and 13% for 53 coordination numbers. No formation energy or thermal conductivity was compared.", "properties": {"density": {"bar": "met", "least_change_taken_as_resolved": "12%"}, "Young's modulus": {"bar": "missed, with an error in a change of 21% (23% among films), against a bar of 11% and 64% for predicting no change", "least_change_taken_as_resolved": "26%"}, "refractive index": {"bar": "missed, with an error in a change of 4.1% among films, against a bar of 3.5% and 19% for predicting no change", "least_change_taken_as_resolved": "7%"}, "dielectric constant κ": {"bar": "missed, with an error in a change of 37% (45% among films), against a bar of 15% and 90% for predicting no change", "least_change_taken_as_resolved": "45%"}, "Tauc gap": {"bar": "missed, with an error in a change of 23%, against a bar of 9% and 39% for predicting no change", "least_change_taken_as_resolved": "26%"}, "mean bond length": {"bar": "missed, with an error in a change of 2.7% among films, against a bar of 2% and 22% for predicting no change", "least_change_taken_as_resolved": "4%"}, "mean coordination number": {"bar": "missed, with an error in a change of 13% (15% among films), against a bar of 10% and 69% for predicting no change", "least_change_taken_as_resolved": "17%"}}}, "density_g_per_cm3": {"mean": 2.951, "standard_error": 0.033, "cells": 6}, "youngs_modulus_gpa": {"mean": 175.185, "standard_error": 7.568, "cells": 6}, "refractive_index": {"mean": 1.846, "standard_error": 0.006, "cells": 4}, "static_dielectric_constant": {"mean": 8.626, "standard_error": 0.201, "cells": 4}, "tauc_gap_ev": {"mean": 4.9, "standard_error": 0.106, "cells": 4}, "mean_coordination": {"mean": 4.085, "standard_error": 0.041, "cells": 6}, "mean_bond_length_angstrom": {"mean": 1.77, "standard_error": 0.005, "cells": 6}, "formation_energy_ev_per_atom": {"mean": -2.129, "standard_error": 0.008, "cells": 6}, "neighbours": {"Al": {"N": {"number": 2.081, "median_distance_angstrom": 1.896}, "O": {"number": 2.329, "median_distance_angstrom": 1.823}}, "B": {"N": {"number": 2.205, "median_distance_angstrom": 1.447}, "O": {"number": 0.773, "median_distance_angstrom": 1.4}}, "N": {"Al": {"number": 2.107, "median_distance_angstrom": 1.896}, "B": {"number": 0.61, "median_distance_angstrom": 1.447}, "Si": {"number": 0.799, "median_distance_angstrom": 1.718}}, "O": {"Al": {"number": 2.095, "median_distance_angstrom": 1.823}, "B": {"number": 0.19, "median_distance_angstrom": 1.4}, "Si": {"number": 0.525, "median_distance_angstrom": 1.647}}, "Si": {"N": {"number": 2.309, "median_distance_angstrom": 1.718}, "O": {"number": 1.709, "median_distance_angstrom": 1.647}}}, "spectrum": {"note": "Near and below the gap it includes the defect states that so fast a quench leaves.", "photon_energy_ev": [3.9, 4.4, 4.9, 5.4, 5.9, 6.4, 6.9, 7.4, 7.9], "epsilon_2": [0.0, 0.009, 0.022, 0.132, 0.391, 0.683, 1.101, 1.629, 2.062]}, "notes_on_the_results": {"remarks": ["HSE06's highest filled and lowest empty levels at Γ, which may be a defect's, lie 4.53, 4.32, 4.54, 4.21 eV apart in the cells. It puts the six levels on each side of the gap 0.91 eV further apart, on average, than r²SCAN does.", "Tauc's line is fitted to the cells' mean r²SCAN spectrum of independent electrons, raised by that much, where α is 30,000 to 200,000 cm⁻¹. α first reaches 10,000 cm⁻¹ at 5.20 eV and 100,000 cm⁻¹ at 6.40 eV.", "The cells' own indices are 1.844, 1.831, 1.862, 1.845, and those cells' mean density is 2.991 g/cm³."]}, "run_times": ["melt and quench on the learned potential PET-MAD-S 1.6, 6 runs (99 to 101 atoms): 6,275 to 7,708 s each on 4 vCPUs (AMD EPYC).", "r²SCAN+rVV10 relaxation in VASP, 6 runs (99 to 101 atoms): 158 to 467 s each on 16 vCPUs (AMD EPYC, Intel Xeon).", "r²SCAN response to a field in VASP, 4 runs (99 to 101 atoms): 450 to 687 s each on 16 vCPUs (AMD EPYC, Intel Xeon).", "r²SCAN+rVV10 force constants in VASP, 4 runs (99 to 101 atoms): 313 to 655 s each on 16 vCPUs (AMD EPYC).", "r²SCAN+rVV10 elastic constants in VASP, 6 runs (99 to 101 atoms): 423 to 711 s each on 16 vCPUs (AMD EPYC, Intel Xeon).", "HSE06 levels in VASP, 4 runs (99 to 101 atoms): 61 to 104 s each on 16 vCPUs (AMD EPYC, Intel Xeon).", "r²SCAN optical spectrum in VASP, 4 runs (99 to 101 atoms): 278 to 515 s each on 16 vCPUs (AMD EPYC, Intel Xeon)."]}